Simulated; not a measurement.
{"formula": "Ti4CuZn", "space_group": "P4/mmm", "property": "orbital make-up of the electronic states", "method": {"name": "r²SCAN, with Löwdin's projections of the states", "program": "our DFT code", "known_error": "In our tests on 61 crystals, our DFT code and VASP agreed within 0.05 eV on a centre and 1 point on a share nine times in ten, but another choice of orbitals often changes a share by 10 to 60% of itself, and typically moves a centre by 0.1 eV, or by 0.3 for an early metal's d and 0.7 for a metal's p."}, "notes": ["Our DFT code projects the states on free atoms' orbitals, made orthogonal by Löwdin's method, and our own script averages over energy, so counts and shares are approximate.", "A shell's centre is the mean energy of the middle 80% of its filled states, over all its element's atoms, and its marks are the means around their 10% and 90% points. Its count includes its share of the bonds, so a formally empty shell has one too.", "In our tests against measurement (in arXiv:1505.05245 and arXiv:2007.11150), r²SCAN put the d states of Zn and Cd 1.6 to 3.2 eV too high.", "Energies are from the Fermi level, and states are counted down to −12 eV, or −17 for Ti 3d and Zn 3d. A shell may have gaps between its marks, so its centre is a mean and needn't be a level. Weight in a distant band can pull a mark far out, and the centre too.", "Densities of states are of both spins, and are converged to about 5%, except beside narrow peaks and in dips. Those at the Fermi level are averaged over about 0.1 eV, so beside a steep edge they take in its tail.", "The rest of the states lies in shells that aren't named, such as most elements' outer s, or in no orbital, as between the atoms. Most metals' empty p shells aren't projected on, so their neighbours' counts and shares take in part of that weight."], "values": {"filled_shells": {"Ti 3d": {"electrons_per_atom": 3.0, "centre_eV": -1.5, "lower_mark_eV": -3.6, "upper_mark_eV": -0.6}, "Cu 3d": {"electrons_per_atom": 9.7, "centre_eV": -3.61, "lower_mark_eV": -4.2, "upper_mark_eV": -2.6}, "Zn 3d": {"electrons_per_atom": 9.9, "centre_eV": -7.41, "lower_mark_eV": -7.6, "upper_mark_eV": -7.2}}, "states_at_the_fermi_level_per_eV_per_atom": 0.7, "mean_states_per_eV_per_atom_in_ranges_from_the_fermi_level": {"−1.5 to 0 eV": 1.0, "−0.3 to 0 eV": 0.48, "0 to 0.3 eV": 1.08, "0 to 1.5 eV": 1.42}, "shares_at_the_fermi_level_percent": {"Ti 3d": 78, "Cu 3d": 2, "the rest": 19}, "states_at_the_fermi_level_per_eV_per_atom_of_its_element": {"Ti 3d": 0.82, "Cu 3d": 0.1, "Zn 3d": 0.016}}, "structure": {"cell": {"a": 2.949, "c": 10.789}, "sites": [["Ti", "2g", 0, 0, 0.3334], ["Ti", "2h", 0.5, 0.5, 0.1579], ["Cu", "1a", 0, 0, 0], ["Zn", "1d", 0.5, 0.5, 0.5]], "relaxed_in": "r²SCAN", "starting_structure": "a calculated one from the Open Quantum Materials Database"}, "ground_state": {"method": "r²SCAN", "program": "our DFT code", "energy_above_hull_meV_per_atom": 1, "magnetic_order": "none"}, "notes_on_the_results": {"notes": ["Within 1.5 eV of the Fermi level the density of states, per eV and atom and averaged over about 0.1 eV, is highest (2.58) at +1.10 eV. It stays above half of that from +0.88 to +1.38 eV. Within 1.5 eV of the Fermi level it is lowest (0.44) at −0.60 eV."]}, "run_times": {"this_property": ["Our DFT code, r²SCAN single point with density of states (6 atoms, 576 k-points, 2,904-point k-mesh for the density of states): 30 s on 4 vCPUs (AMD EPYC)."]}}